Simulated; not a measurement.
{"formula": "LaSc2Pd4Zn", "space_group": "R-3m", "property": "plasma frequency and Fermi velocity", "method": {"name": "r²SCAN", "program": "The DFT code and BoltzTraP2 26.3.1", "known_error": "In our tests on 28 metals, its plasma frequencies missed the measured ones by 13% in the median and were mostly too high, most of all in the magnets Fe and FeSn, at 1.7 and 2.6 times the measured."}, "notes": ["BoltzTraP2 interpolated the bands from 2893 irreducible k-points. The sums over the Fermi surface are at 300 K, without spin–orbit coupling. The plasma frequency is Drude's, unscreened. All electrons are taken to have one mean free path λ, which isn't calculated. Correlations that make electrons heavier are left out."], "values": {"plasma_frequency_eV": 3.49, "rms_fermi_velocity_1e5_m_per_s": 3.79, "resistivity_times_mean_free_path_1e-16_ohm_m2": 17.0, "lowest_plasma_frequency_eV": 2.76, "highest_plasma_frequency_eV": 3.8, "resistivity_times_mean_free_path_along_best_axis_1e-16_ohm_m2": 14.6, "resistivity_times_mean_free_path_along_worst_axis_1e-16_ohm_m2": 25.5}, "structure": {"cell": {"a": 4.492, "c": 26.786}, "sites": [["La", "3a", 0, 0, 0], ["Sc", "6c", 0, 0, 0.2331], ["Pd", "6c", 0, 0, 0.1322], ["Pd", "6c", 0, 0, 0.4023], ["Zn", "3b", 0, 0, 0.5]], "relaxed_in": "r²SCAN", "starting_structure": "a calculated one from the Alexandria database"}, "ground_state": {"method": "r²SCAN", "program": "dft", "energy_above_hull_meV_per_atom": 72, "magnetic_order": "none"}, "notes_on_the_results": {"notes": ["The plasma frequency is 3.80 eV in the ab plane and 2.76 along c, with a root mean square of 3.49. On their own k-mesh, these sums have 0.63 states per eV and atom at the Fermi level.", "The resistivity times λ is 14.6 × 10⁻¹⁶ Ω m² in the ab plane and 25.5 along c, with a harmonic mean of 17.0."]}, "run_times": {"this_property": ["r²SCAN single point with band energies (8 atoms, 338 k-points, bands at 60 k-points): 16 s on 4 vCPUs (AMD EPYC).", "r²SCAN single point with band energies, 9 runs (8 atoms, 338 k-points): from 9 s (bands at 144 k-points) to 1.7 min (bands at 1,447 k-points) on 16 vCPUs, summing to 4.1 min.", "BoltzTraP2, band interpolation and Boltzmann transport, 5 runs (8 atoms, 5 bands): from 5 s (391 irreducible k-points) to 52 s (2,893 irreducible k-points) on 4 vCPUs (AMD EPYC), summing to 78 s.", "Together these used 72 vCPU-minutes."]}}